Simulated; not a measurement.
{"formula": "MgSO4", "space_group": "Cmcm", "property": "band gap", "method": {"name": "HSE06, without phonons or spin–orbit coupling, but for the values that name the coupling", "program": "dft"}, "notes": ["Coordinates of k are in the reciprocal axes of the conventional cell."], "values": {"band_gap_eV": 7.79, "gap_type": "indirect", "valence_top_at": "zone-boundary point k = (0, 1, 0)", "conduction_bottom_at": "Γ", "least_direct_gap_eV": 7.87, "least_direct_gap_at": "Γ", "band_gap_with_spin_orbit_eV": 7.79}, "structure": {"cell": {"a": 5.183, "b": 7.9, "c": 6.464}, "sites": [["Mg", "4a", 0, 0, 0], ["S", "4c", 0, 0.3509, 0.25], ["O", "8f", 0, 0.2492, 0.0622], ["O", "8g", 0.2346, 0.4622, 0.25]], "relaxed_in": "r²SCAN", "starting_structure": "a measured one from the Crystallography Open Database"}, "ground_state": {"method": "r²SCAN", "program": "dft", "energy_above_hull_meV_per_atom": 0, "band_gap_eV": 6.59, "magnetic_order": "none"}, "notes_on_the_results": {"notes": ["Spin–orbit coupling doesn't change the gap in r²SCAN on this structure, and so is taken not to change HSE06's."], "on_the_method": {"known_error": "In our tests on 19 crystals other than halides to which it gave over 6 eV, HSE06 missed the measured gap, mostly an edge of absorption, by 0.65 eV on average, and was usually too narrow."}}, "run_times": {"this_property": ["HSE06 single point with band energies (12 atoms, 48 k-points, bands at 1 k-point): 13 s on 16 vCPUs (AMD EPYC).", "r²SCAN+SOC single point with band energies (12 atoms, 72 k-points, with a search for the band edges): 23 s on 16 vCPUs (AMD EPYC).", "Together these used 9.6 vCPU-minutes.", "Of these, the runs added for a study of the band edges with spin–orbit coupling used 6.1 vCPU-minutes."]}}